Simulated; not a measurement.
{"formula": "Ba6Ga2Sb", "space_group": "Immm", "property": "magnetic ground state among collinear orders", "method": {"name": "r²SCAN", "program": "dft", "known_error": "On metals with no moment on V to Ni or in an f shell in our tests, it told rightly whether a magnet has a net moment or is an antiferromagnet in 4 of 7, gave moments to 7 of 18 that have no magnetic order, and made weak magnets' moments several times too large. Its competing phases and elements may have used any of our builds. Put on one zero, their energies agreed within 0.13 meV per atom in nine of ten, but about one magnetic run in fifty ended in another state."}, "notes": ["The moments are spins alone, and a site's is that within a sphere whose radius is about 0.4 of its atom's shortest bond.", "A label such as Ba1 counts that element's sites, in the structure's order.", "The values leave out spin–orbit coupling."], "caution": "Some of these results are doubtful; see the notes after them.", "structure": {"cell": {"a": 10.809, "b": 11.884, "c": 12.183}, "sites": [["Ba", "8l", 0, 0.3119, 0.2296], ["Ba", "8m", 0.1851, 0, 0.1665], ["Ba", "8n", 0.2812, 0.3185, 0], ["Ga", "4g", 0, 0.1432, 0], ["Ga", "4i", 0, 0, 0.3933], ["Sb", "2b", 0, 0.5, 0.5], ["Sb", "2d", 0.5, 0, 0.5]], "relaxed_in": "r²SCAN", "starting_structure": "a calculated one from the Alexandria database"}, "values": {"magnetic_order": "antiferromagnetic", "kind_of_order_is_decided_in_this_method": true, "net_moment_μB_per_formula_unit": 0.0, "site_moments_μB": {"Ba1": [0.08, -0.08], "Ba2": [0.04, -0.04], "Ga2": [0.08, -0.08]}, "list_of_orders": [{"order": "the ground state's order", "energy_meV_per_magnetic_atom": -5.1}, {"order": "parallel spins", "energy_meV_per_magnetic_atom": 0}, {"order": "no moments", "energy_meV_per_magnetic_atom": 20}]}, "ground_state": {"method": "r²SCAN", "program": "dft", "energy_above_hull_meV_per_atom": 60}, "notes_on_the_results": {"notes": ["By their coarse meshes of k-points, the list's energies can be several meV off.", "Spins are opposed in all of the Ga2–Ga2 pairs at 2.60 Å and in none of the Ba2–Ga2 pairs at 3.41 Å. DFT often gives a metal weak moments that the real one lacks, so this one's may not be real.", "This is the lowest state found from seven collinear starts. The list's distances and energies, per magnetic atom, are from rougher runs with fewer k-points, on the structure relaxed from parallel spins. With the two compared states relaxed and with the full k-points, this state lies 6.5 meV per magnetic atom below parallel spins. Most of the moment lies outside the spheres of the atoms that count as magnetic, so these energies aren't couplings between those atoms' spins. The atoms that count as magnetic here are 2/3 of the Ba and half of the Ga.", "Spin–orbit coupling takes the ground state's density of states at the Fermi level from 0.42 to 0.00 per eV per atom."]}}